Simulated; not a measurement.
{"formula": "MnTiTe4", "space_group": "P2/m", "property": "plasma frequency and Fermi velocity", "method": {"name": "r²SCAN+rVV10", "program": "The DFT code and BoltzTraP2 26.3.1", "known_error": "In our tests on 28 metals, its plasma frequencies missed the measured ones by 13% in the median and were mostly too high, most of all in the magnets Fe and FeSn, at 1.7 and 2.6 times the measured."}, "notes": ["BoltzTraP2 interpolated the bands from 325 irreducible k-points. The sums over the Fermi surface are at 300 K, without spin–orbit coupling. The plasma frequency is Drude's, unscreened. All electrons are taken to have one mean free path λ, which isn't calculated. Correlations that make electrons heavier are left out.", "These are the figures of the magnetic order that is given, and can change much with that order.", "The remaining notes are on the crystal's structure and ground state.", "r²SCAN+rVV10 can give a metal moments that are too large, or that the real one lacks, and can choose the wrong order."], "caution": "The crystal's structure or ground state is in some doubt; see the notes after the results.", "structure": {"cell": {"a": 6.62, "b": 3.855, "c": 6.389, "beta": 90.58}, "sites": [["Mn", "1a", 0, 0, 0], ["Ti", "1e", 0.5, 0.5, 0], ["Te", "2m", 0.3295, 0, 0.7421], ["Te", "2n", 0.1661, 0.5, 0.2483]], "relaxed_in": "r²SCAN+rVV10", "starting_structure": "a calculated one from the Alexandria database"}, "values": {"plasma_frequency_eV": 2.99, "rms_fermi_velocity_1e5_m_per_s": 4.78, "resistivity_times_mean_free_path_1e-16_ohm_m2": 27.8, "lowest_plasma_frequency_eV": 2.36, "highest_plasma_frequency_eV": 3.44, "resistivity_times_mean_free_path_along_best_axis_1e-16_ohm_m2": 20.9, "resistivity_times_mean_free_path_along_worst_axis_1e-16_ohm_m2": 46.1, "spin_polarisation_of_current_percent": 27}, "ground_state": {"method": "r²SCAN+rVV10", "program": "dft", "energy_above_hull_meV_per_atom": 27, "magnetic_order": "ferromagnetic"}, "notes_on_the_results": {"notes": ["The plasma frequency is 3.44 eV at 5° from a, 3.08 along b and 2.36 at 5° from the normal to the ab plane, with a root mean square of 2.99.", "The resistivity times λ is 20.9 × 10⁻¹⁶ Ω m² at 5° from a, 26.1 along b and 46.1 at 5° from the normal to the ab plane, with a harmonic mean of 27.8.", "The mean plasma frequency is 2.38 eV for the majority spin and 1.81 eV for the minority spin, which add in squares. In these sums the two spins have 0.32 and 0.08 states per eV and atom, with root-mean-square velocities of 4.27 and 6.38 × 10⁵ m/s. With one relaxation time, the current's spin polarisation is 27%, in favour of the majority spin.", "The remaining notes are on the crystal's structure and ground state.", "Another structure of this formula, one built by analogy with a form of TiTaTe₄, in space group P-3m1, lies 14 meV per atom below the crystal."]}, "run_times": {"this_property": ["r²SCAN+rVV10 single point with band energies, 3 runs (6 atoms, 560 k-points, spin-polarised): from 31 s (bands at 130 k-points) to 44 s (bands at 320 k-points) on 16 vCPUs (Intel Xeon), summing to 1.8 min.", "BoltzTraP2, band interpolation and Boltzmann transport, 2 runs (6 atoms, 10 bands): 6 s (130 irreducible k-points) and 7 s (325 irreducible k-points) on 4 vCPUs (Intel Xeon).", "Together these used 30 vCPU-minutes."]}}